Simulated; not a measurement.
{"material": "amorphous SiO₂/largely crystalline HfO₂ with an oxide layer of 75% Li and 25% Sr", "family": "dipole layers between amorphous silica and largely crystalline hafnia", "design": {"dopant": "Sr", "codopant": "Li", "share": 75}, "added_cations_1e14_per_cm2": {"Li": 5.44, "Sr": 1.81}, "method": "Learned potentials made this structure. NEP89 quenched the two films, and PET-MAD relaxed them, and then, with every mass set to 25 u, melted the middle of the stack at 5000 K, held it at 3200 K for 4.5 ps, cooled it to 1400 K in 9 ps and then to 100 K, and relaxed it. r²SCAN at 500 eV (PAW, Γ point, dipole correction) then relaxed it for up to 12 steps, towards 0.12 eV/Å. Atoms tagged 0 stayed where the potentials put them, and those tagged 2 moved as one body. The undoped stacks' and crystalline oxides' values were calculated beforehand in the DFT code, with the same PAW files. A threshold shift is the vacuum step of a blank, which is the same stack with a layer of HfO₂, less this stack's.", "check_against_measurements": "This method missed its check: for six elements, differences between mean shifts were 0.32 V off, where 0.25 was allowed and predicting no change gives 0.44. That supports a large change's direction, and not its size. The other quantities are unchecked. No measured shift was compared for Li. Measured with Sr alone, in other stacks: the most negative of five caps of unknown dose (Kirsch et al., Applied Physics Letters, 2008), whose shifts were 0.25 to 0.6 V in size (Sivasubramani et al., VLSI Symposium 2007).", "limits": "There is no silicon channel, gate metal or fixed charge, and the layer was put at the interface by hand. The potentials have no explicit long-range electrostatics. PET-MAD's energies favour large dipoles more than r²SCAN's do, so it probably exaggerates differences between layers. The slab's free faces can set its gap. The melt's height is fixed by an assumed volume for each oxide, which the added thickness mostly repeats.", "note": "This is one small glass. Its step scatters from glass to glass by 0.6 to 1.2 V, depending on the layer, so only the mean of many is a prediction. A state's shares are as the DFT code divides it among the atoms, and another division would give other shares.", "zero_of_the_shifts": "The blank only adds HfO₂ to HfO₂, which should shift nothing, yet its vacuum step lies 0.26 ± 0.05 V from that of the stack with no layer, for an unknown cause. So the zero of these shifts is unsure by about that much, and those from the blank were mostly more negative than the measured ones.", "threshold_shift_of_all_cells_V": {"mean": -1.035, "standard_error": 0.076, "cells": 128, "mean_from_the_stack_with_no_layer": -0.77}, "r2SCAN": {"vacuum_step_hafnia_less_silica_eV": -0.593, "slab_gap_eV": 4.1, "highest_filled_state_shares": {"O": 0.95, "Si": 0.0, "Hf": 0.05, "Sr": 0.0, "Li": 0.0}, "lowest_empty_state_shares": {"O": 0.49, "Si": 0.04, "Hf": 0.4, "Sr": 0.02, "Li": 0.05}, "threshold_shift_V": -0.83, "largest_force_left_eV_per_angstrom": 0.079, "dopants": {"Li": {"effective_coordination_number": 2.71, "oxygen_bond_angstrom": 1.971, "share_of_its_oxygens_on_Si": 0.86, "share_of_its_oxygens_on_Hf": 0.43}, "Sr": {"effective_coordination_number": 4.71, "oxygen_bond_angstrom": 2.464, "share_of_its_oxygens_on_Si": 0.3, "share_of_its_oxygens_on_Hf": 0.8}}, "Si_O_Si_bridges": 42, "oxygens_on_one_Si": 12, "O_O_bonds": 0}, "structure_from_the_learned_potentials": {"cell_angstrom": [10.5, 10.5, 28.0], "elements": "O O Si O O O O O O Si Si O Si Si Si O O O Si O O O Si O O O Si Si O O Si O O O Si O Si O O Si O O O O O Si O Si O Si Si O O Si Si Si O O O O O Si O O O O Si Si O O O O Hf Hf O Hf O O Hf O Hf O O Hf Hf O Hf O Hf O O O O O O Hf O O O O O Hf O Hf O O Hf Hf O O Hf O O O O O O O O O Hf O O O O Hf O O Hf Hf Hf O O Hf O Hf Hf O O O O O Hf O Sr O Li O Li Li O O Li Li Sr O Li", "tags": "1000010001111101010001000001111010010001110111011001110010010001001010101112121211112221212222111111221111212121222121221211221211112222222211221111111111111", "positions_angstrom": [[8.404, 4.299, 10.936], [2.27, 1.735, 8.415], [4.449, 5.534, 6.218], [8.019, 7.15, 5.225], [8.524, 3.012, 6.45], [0.647, 4.348, 10.469], [5.318, 6.712, 5.477], [0.569, 9.319, 8.665], [6.514, 10.289, 7.715], [2.874, 0.849, 9.639], [0.038, 7.32, 12.212], [5.822, 8.477, 9.702], [8.06, 2.814, 11.613], [2.642, 8.46, 13.676], [6.81, 8.898, 8.533], [9.46, 2.209, 10.856], [5.598, 1.404, 5.852], [8.346, 9.072, 9.167], [6.651, 0.181, 6.117], [6.735, 7.722, 7.423], [9.37, 0.597, 7.869], [2.372, 9.764, 14.581], [8.494, 4.187, 7.562], [1.124, 5.967, 8.341], [9.398, 8.479, 6.916], [2.342, 7.92, 7.194], [1.857, 1.486, 6.828], [9.73, 3.69, 10.17], [4.386, 1.354, 9.977], [9.151, 2.558, 15.634], [5.134, 9.745, 12.886], [7.057, 4.287, 8.263], [5.325, 4.556, 10.154], [2.818, 5.676, 6.124], [5.484, 4.293, 8.607], [2.228, 1.856, 14.573], [4.62, 2.615, 6.35], [8.17, 0.663, 5.681], [8.886, 5.684, 7.146], [8.092, 9.338, 12.614], [3.823, 8.802, 12.522], [4.818, 5.927, 12.321], [1.88, 10.378, 6.596], [0.639, 6.959, 10.713], [1.967, 0.833, 10.942], [1.371, 5.718, 9.968], [4.791, 5.529, 7.813], [1.491, 0.53, 15.02], [8.48, 0.375, 12.297], [1.972, 9.331, 7.829], [1.638, 6.504, 6.874], [8.244, 2.878, 13.202], [3.154, 7.335, 14.743], [4.223, 4.869, 11.313], [9.27, 1.555, 6.546], [6.573, 7.714, 5.803], [10.145, 6.101, 13.103], [0.367, 1.914, 6.269], [4.869, 4.063, 5.618], [6.502, 9.01, 12.244], [4.868, 2.918, 7.952], [9.285, 6.987, 6.264], [3.149, 9.836, 8.821], [5.239, 9.782, 14.44], [9.59, 3.572, 8.59], [6.321, 9.27, 5.331], [5.035, 1.976, 11.312], [9.541, 9.507, 8.172], [1.261, 8.191, 12.889], [3.066, 2.214, 6.03], [2.902, 5.469, 10.491], [0.346, 6.641, 5.872], [4.731, 4.639, 18.658], [10.121, 1.688, 17.194], [10.345, 0.574, 18.967], [3.147, 0.752, 21.238], [6.582, 0.352, 19.208], [8.397, 9.844, 20.759], [4.94, 9.674, 18.675], [6.646, 7.439, 22.772], [1.507, 4.557, 18.695], [4.091, 3.248, 11.858], [9.981, 8.652, 18.787], [7.172, 2.714, 16.713], [10.146, 6.0, 21.249], [3.143, 4.626, 22.722], [8.4, 3.335, 22.345], [6.784, 8.613, 17.908], [4.898, 8.587, 22.343], [10.443, 0.351, 14.583], [1.398, 7.116, 20.956], [4.895, 1.87, 20.952], [4.897, 7.118, 20.954], [3.145, 9.876, 22.706], [6.199, 7.578, 15.507], [6.595, 9.532, 15.868], [0.46, 3.305, 17.602], [3.376, 8.443, 18.192], [8.1, 9.439, 14.259], [8.795, 6.841, 16.485], [10.145, 7.438, 22.772], [3.147, 5.999, 21.249], [3.156, 0.359, 19.025], [10.31, 7.067, 17.667], [7.265, 4.648, 16.212], [9.208, 8.328, 12.021], [6.646, 6.002, 21.246], [1.476, 9.721, 18.514], [10.151, 2.185, 22.765], [8.632, 10.177, 16.627], [8.397, 8.59, 22.344], [5.122, 10.485, 16.92], [8.402, 4.594, 20.766], [1.401, 1.87, 20.947], [1.392, 9.841, 20.758], [6.449, 5.815, 18.963], [6.649, 9.882, 22.715], [3.097, 3.399, 18.5], [4.902, 9.842, 20.76], [10.152, 4.628, 22.723], [8.345, 10.06, 18.622], [3.147, 2.182, 22.772], [3.099, 5.898, 19.116], [1.433, 5.811, 16.991], [4.892, 4.592, 20.766], [4.896, 3.335, 22.347], [10.313, 5.776, 19.132], [6.647, 4.628, 22.717], [2.998, 7.048, 16.793], [6.81, 6.455, 17.037], [8.562, 1.137, 14.257], [1.226, 8.359, 16.932], [8.395, 7.118, 20.955], [10.149, 0.75, 21.239], [6.647, 2.188, 22.768], [1.397, 8.585, 22.343], [6.647, 0.753, 21.24], [3.149, 7.436, 22.775], [10.146, 9.88, 22.714], [8.398, 1.869, 20.952], [4.662, 5.877, 16.959], [5.511, 3.069, 17.655], [1.4, 3.334, 22.345], [1.397, 4.59, 20.764], [3.597, 1.862, 16.779], [8.319, 1.852, 18.068], [5.982, 7.299, 11.209], [1.381, 0.527, 16.733], [4.088, 8.644, 9.913], [9.676, 9.166, 15.376], [6.853, 1.297, 15.299], [4.887, 0.781, 12.401], [0.079, 0.682, 11.103], [4.959, 6.699, 14.1], [9.206, 4.865, 14.744], [6.606, 2.306, 11.127], [2.648, 1.864, 12.687]]}, "structure_after_r2SCAN": {"cell_angstrom": [10.5, 10.5, 28.0], "elements": "O O Si O O O O O O Si Si O Si Si Si O O O Si O O O Si O O O Si Si O O Si O O O Si O Si O O Si O O O O O Si O Si O Si Si O O Si Si Si O O O O O Si O O O O Si Si O O O O Hf Hf O Hf O O Hf O Hf O O Hf Hf O Hf O Hf O O O O O O Hf O O O O O Hf O Hf O O Hf Hf O O Hf O O O O O O O O O Hf O O O O Hf O O Hf Hf Hf O O Hf O Hf Hf O O O O O Hf O Sr O Li O Li Li O O Li Li Sr O Li", "tags": "1000010001111101010001000001111010010001110111011001110010010001001010101112121211112221212222111111221111212121222121221211221211112222222211221111111111111", "positions_angstrom": [[8.472, 4.239, 10.991], [2.27, 1.735, 8.415], [4.449, 5.534, 6.218], [8.019, 7.15, 5.225], [8.524, 3.012, 6.45], [0.702, 4.259, 10.424], [5.318, 6.712, 5.477], [0.569, 9.319, 8.665], [6.514, 10.289, 7.715], [2.894, 0.843, 9.635], [0.264, 7.091, 12.284], [5.82, 8.486, 9.707], [8.147, 2.74, 11.636], [2.89, 8.252, 13.717], [6.81, 8.898, 8.533], [9.499, 2.134, 10.804], [5.598, 1.404, 5.852], [8.347, 9.064, 9.164], [6.651, 0.181, 6.117], [6.735, 7.722, 7.423], [9.37, 0.597, 7.869], [2.643, 9.588, 14.577], [8.494, 4.187, 7.562], [1.124, 5.967, 8.341], [9.398, 8.479, 6.916], [2.342, 7.92, 7.194], [1.857, 1.486, 6.828], [9.764, 3.632, 10.167], [4.422, 1.31, 9.975], [9.447, 2.309, 15.606], [5.341, 9.593, 12.878], [7.057, 4.287, 8.263], [5.381, 4.489, 10.165], [2.818, 5.676, 6.124], [5.484, 4.293, 8.607], [2.358, 1.679, 14.586], [4.62, 2.615, 6.35], [8.17, 0.663, 5.681], [8.886, 5.684, 7.146], [8.318, 9.129, 12.618], [4.042, 8.618, 12.53], [4.858, 5.797, 12.352], [1.88, 10.378, 6.596], [0.8, 6.864, 10.742], [2.001, 0.805, 10.948], [1.45, 5.62, 9.946], [4.791, 5.529, 7.813], [1.704, 0.303, 15.027], [8.829, 0.119, 12.252], [1.972, 9.331, 7.829], [1.638, 6.504, 6.874], [8.429, 2.678, 13.204], [3.415, 7.149, 14.798], [4.277, 4.745, 11.333], [9.27, 1.555, 6.546], [6.573, 7.714, 5.803], [10.473, 5.794, 13.108], [0.367, 1.914, 6.269], [4.869, 4.063, 5.618], [6.717, 8.879, 12.224], [4.868, 2.918, 7.952], [9.285, 6.987, 6.264], [3.149, 9.836, 8.821], [5.476, 9.646, 14.428], [9.59, 3.572, 8.59], [6.321, 9.27, 5.331], [5.116, 1.856, 11.326], [9.541, 9.507, 8.172], [1.488, 7.955, 12.972], [3.066, 2.214, 6.03], [2.971, 5.31, 10.462], [0.346, 6.641, 5.872], [5.014, 4.424, 18.649], [10.37, 1.449, 17.203], [10.607, 0.345, 18.97], [3.42, 0.517, 21.238], [6.868, 0.141, 19.205], [8.669, 9.608, 20.759], [5.227, 9.461, 18.683], [6.918, 7.204, 22.772], [1.77, 4.316, 18.687], [4.178, 3.126, 11.882], [10.237, 8.417, 18.825], [7.45, 2.534, 16.692], [10.419, 5.764, 21.249], [3.415, 4.39, 22.723], [8.673, 3.1, 22.345], [7.036, 8.393, 17.913], [5.171, 8.351, 22.343], [10.668, 0.073, 14.587], [1.671, 6.88, 20.957], [5.168, 1.635, 20.952], [5.17, 6.883, 20.954], [3.417, 9.641, 22.706], [6.445, 7.399, 15.505], [6.822, 9.356, 15.867], [0.785, 3.051, 17.546], [3.71, 8.209, 18.204], [8.292, 9.28, 14.255], [9.084, 6.694, 16.486], [10.418, 7.203, 22.772], [3.42, 5.764, 21.249], [3.419, 0.134, 19.03], [10.582, 6.853, 17.7], [7.635, 4.462, 16.205], [9.382, 8.016, 12.142], [6.918, 5.767, 21.246], [1.749, 9.509, 18.542], [10.423, 1.95, 22.766], [8.879, 9.968, 16.647], [8.67, 8.354, 22.344], [5.373, 10.297, 16.934], [8.674, 4.359, 20.766], [1.674, 1.634, 20.947], [1.665, 9.606, 20.759], [6.723, 5.603, 18.945], [6.922, 9.646, 22.715], [3.381, 3.178, 18.557], [5.175, 9.607, 20.76], [10.424, 4.392, 22.723], [8.609, 9.801, 18.634], [3.419, 1.947, 22.772], [3.354, 5.686, 19.059], [1.671, 5.564, 16.971], [5.165, 4.356, 20.766], [5.169, 3.1, 22.347], [10.583, 5.529, 19.132], [6.92, 4.393, 22.717], [3.269, 6.798, 16.862], [7.081, 6.257, 17.017], [8.815, 0.942, 14.228], [1.538, 8.117, 17.018], [8.668, 6.883, 20.955], [10.421, 0.515, 21.239], [6.919, 1.953, 22.768], [1.67, 8.35, 22.344], [6.919, 0.518, 21.24], [3.422, 7.2, 22.775], [10.419, 9.644, 22.714], [8.671, 1.634, 20.952], [4.959, 5.637, 16.931], [5.771, 2.881, 17.596], [1.672, 3.099, 22.345], [1.67, 4.355, 20.764], [3.819, 1.648, 16.805], [8.589, 1.702, 18.062], [6.006, 7.23, 11.185], [1.626, 0.275, 16.735], [4.101, 8.726, 10.039], [9.831, 8.912, 15.377], [7.13, 1.103, 15.294], [5.017, 0.603, 12.352], [0.067, 0.572, 11.144], [5.172, 6.477, 14.166], [9.754, 4.641, 14.936], [6.689, 2.215, 11.172], [2.656, 1.752, 12.68]]}, "run_times": ["melt and quench of 2 cells with the learned potential PET-MAD, 64 runs (157 atoms): 3,216 to 5,076 s each on 4 vCPUs (AMD EPYC).", "r²SCAN relaxation, 128 runs (157 atoms): 80 to 782 s each on 16 vCPUs (AMD EPYC, Intel Xeon).", "HSE06 single point, 4 runs (157 atoms): 375 to 654 s each on 16 vCPUs (AMD EPYC)."]}